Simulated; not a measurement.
{"formula": "TaTe2", "space_group": "P6_3/mmc", "property": "relaxed structure and formation energy", "method": {"name": "r²SCAN+rVV10", "program": "dft", "known_error": "On layered crystals in our tests, it missed measured formation enthalpies by 0.08 eV per atom and volumes by 1.9% on average. Its competing phases and elements may have used any of our builds. Put on one zero, their energies agreed within 0.13 meV per atom in nine of ten, but about one magnetic run in fifty ended in another state."}, "notes": ["A learned potential took the relaxation's first steps, and DFT finished it. No distortion of lower symmetry was looked for, except any that an order of spins or orbitals brings, so the crystal may be unstable against one.", "The values with spin–orbit coupling rest on a further run, with no atom moved and the spins started along c. All the others leave it out.", "The hull is built from a list of measured and predicted phases of these elements, in the same method. Most of those were relaxed by a learned potential and then loosely by DFT, which in a few left the potential's cell as it was.", "In our tests the cohesive energies of 22 transition metals missed by 0.4 eV per atom on average, and a compound carries its elements' errors in proportion.", "The states at the Fermi level are averaged over about 0.1 eV.", "A label such as Ta1 counts that element's sites, in the structure's order.", "The formation energy is relative to bcc Ta and trigonal Te.", "The magnetic orders were compared without spin–orbit coupling, which is strong on Ta, and can change which is lowest.", "r²SCAN+rVV10 can give a metal moments that are too large, or that the real one lacks, and can choose the wrong order."], "structure": {"cell": {"a": 3.696, "c": 27.63}, "sites": [["Ta", "2a", 0, 0, 0], ["Ta", "2b", 0, 0, 0.25], ["Te", "4f", "1/3", "2/3", 0.0651], ["Te", "4f", "1/3", "2/3", 0.6847]], "relaxed_in": "r²SCAN+rVV10", "before_relaxation": {"source": "a calculated one from the Alexandria database", "space_group": "P6_3/mmc", "cell": {"a": 3.696, "c": 28.466}, "sites": [["Ta", "2a", 0, 0, 0], ["Ta", "2b", 0, 0, 0.25], ["Te", "4f", "1/3", "2/3", 0.0644], ["Te", "4f", "1/3", "2/3", 0.6857]]}}, "values": {"formation_energy_eV_per_atom": -0.401, "energy_above_hull_meV_per_atom": 27, "cohesive_energy_eV_per_atom": 4.85, "band_gap_eV": 0.0, "states_at_fermi_level_per_eV_per_atom": 0.54, "unenhanced_sommerfeld_coefficient_mJ_per_K2_per_mol_of_atoms": 1.27, "density_g_per_cm3": 8.86, "volume_Å3_per_atom": 27.24, "magnetic_order": "antiferromagnetic", "kind_of_order_is_decided_in_this_method": true, "net_moment_μB_per_formula_unit": 0.0, "formation_energy_with_spin_orbit_eV_per_atom": -0.397, "band_gap_with_spin_orbit_eV": 0.0, "states_at_fermi_level_with_spin_orbit_per_eV_per_atom": 0.57, "dimensions_of_bonding": 2, "is_polar": false, "nearest_neighbours_Å": {"Ta–Te": 2.79}, "neighbours": {"Ta1": "6 Te at 2.79 Å and 6 Ta at 3.70 Å [TaTe₆ octahedron, angles 83 to 97°]", "Ta2": "6 Te at 2.79 Å and 6 Ta at 3.70 Å [TaTe₆ trigonal prism]", "Te1": "3 Ta at 2.79 Å", "Te2": "3 Ta at 2.79 Å"}, "lowest_mixture_of_other_formulas": [{"formula": "Ta2Te3", "space_group": "C2/m", "share_of_atoms": 0.556, "formation_energy_eV_per_atom": -0.417, "structure_is_from": "the Materials Project"}, {"formula": "TaTe3", "space_group": "P2_1/m", "share_of_atoms": 0.444, "formation_energy_eV_per_atom": -0.345, "structure_is_by_analogy": true}], "energy_above_that_mixture_meV_per_atom": -16}, "measured": ["Measured on TaTe2 (C2/m): band gap 0 eV (metallic, no gap).", "Measured on TaTe2 (monoclinic, C2/m): density 9.4 g/cm³ (298 K).", "Measured on TaTe2 (phase not stated): density 9.4 g/cm³ (monoclinic).", "Measured on TaTe2 (C2/m): density 9.4 g/cm³.", "Measured on TaTe2 (C2/m): volume 26.32 Å³/atom (diffraction)."], "notes_on_the_results": {"notes": ["Through its 6 Te, each Ta shares edges with 6 Ta.", "The strongest bonds, judged by their lengths, form layers, and the shortest contact between those is Te–Te at 3.93 Å.", "The crystal lies 27 meV per atom above another structure of this formula, one from the Materials Project in space group C2/m. That structure has a formation energy of −0.428 eV per atom and 26.8 Å³ per atom, and is listed with 27 atoms in its primitive cell. On its own mesh of k-points, that structure's gap is zero in r²SCAN+rVV10."]}, "run_times": {"relaxation_and_ground_state": ["The learned potential PET-MAD, first guess at the structure, which DFT may not use (12 atoms): 12 s on 4 vCPUs (Intel Xeon).", "r²SCAN+rVV10 single point, 3 runs (12 atoms): from 14 s (36 k-points, spin-polarised) to 32 s (128 k-points, spin-polarised, light settings) on 4 vCPUs (Intel Xeon), summing to 69 s.", "r²SCAN+rVV10 single point, 13 runs (spin-polarised, light settings): from 15 s (12 atoms, 128 k-points) to 5.0 min (48 atoms, 72 k-points) on 16 vCPUs (Intel Xeon), summing to 22 min.", "r²SCAN+rVV10 relaxation, 5 runs (spin-polarised): from 49 s (12 atoms, 338 k-points, 4 steps) to 4.9 min (48 atoms, 96 k-points, 4 steps) on 16 vCPUs (Intel Xeon), summing to 9.0 min.", "r²SCAN+rVV10 single point, 4 runs (spin-polarised, light settings): from 3.2 min (24 atoms, 108 k-points) to 18 min (48 atoms, 72 k-points) on 16 vCPUs (Intel Xeon), summing to 42 min.", "r²SCAN+rVV10 single point with band energies (48 atoms, 96 k-points, bands at 60 k-points, spin-polarised): 9.9 min on 16 vCPUs (Intel Xeon).", "r²SCAN+rVV10 single point with density of states (48 atoms, 24 k-points, 192-point k-mesh for the density of states, spin-polarised): 3.4 min on 16 vCPUs (Intel Xeon).", "r²SCAN+rVV10+SOC single point with density of states (48 atoms, 24 k-points, 192-point k-mesh for the density of states): 24 min on 16 vCPUs (Intel Xeon).", "Together these used 30 vCPU-hours."]}}